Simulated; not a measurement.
{"formula": "Ca2IBr3", "space_group": "R-3m", "property": "one free layer's structure and bands, and the energy to peel it off the crystal", "method": {"name": "r²SCAN+rVV10, with HSE06 for the gap that is marked so", "program": "dft", "known_error": "In our tests its exfoliation energies lay within the wide scatter of measurements for three crystals and 35% under the one measurement for a fourth, the gaps of 11 monolayers were on average a fifth narrower than tunnelling spectra give on a substrate (which itself narrows them), and the ionisation energies of three dichalcogenides were within 0.15 eV of the usual values on a substrate, so that with the narrow gaps their affinities came out 0.4 to 0.6 eV too large, while wide-gap BN's ionisation energy was 1.5 eV too small. Those tests were all without HSE06."}, "notes": ["The layer's other figures leave out spin–orbit coupling.", "The shortest contact between the crystal's layers is I–Br.", "The layer was relaxed with about 14 Å of vacuum between its images, keeping its symmetry, and wasn't tested for distortions or unstable vibrations. Its cell is converged to about 0.3% by its stress, with any steps made between relaxations in fixed cells.", "The space group and the ground state are the bulk crystal's, as are the sizes of the errors in the later notes, though their warnings about the method hold for the layer too.", "The remaining notes are on the crystal's structure and ground state.", "The gap of a halide in r²SCAN+rVV10 is typically 25 to 35% too narrow, by our tests.", "With spin–orbit coupling a gap in r²SCAN+rVV10 is usually too narrow, so it needn't be nearer the real one than the gap without."], "caution": "Some of these results are doubtful; see the notes after them.", "structure": {"free_layer": {"layer_group_in_its_standard_setting": "p-3m1", "cell": {"a": 8.55, "b": 8.55, "gamma": 120.0}, "columns": ["element", "x", "y", "height_Å"], "atoms": [["Ca", 0.0, 0.0, 0.0], ["Ca", 0.0, 0.5, 0.0], ["Ca", 0.5, 0.0, 0.0], ["Ca", 0.5, 0.5, 0.0], ["I", 0.3333, 0.6667, -1.901], ["I", 0.6667, 0.3333, 1.901], ["Br", 0.3352, 0.1676, -1.525], ["Br", 0.8324, 0.1676, -1.525], ["Br", 0.8324, 0.6648, -1.525], ["Br", 0.1676, 0.3352, 1.525], ["Br", 0.1676, 0.8324, 1.525], ["Br", 0.6648, 0.8324, 1.525]], "relaxed_in": "r²SCAN+rVV10"}, "bulk_crystal": {"cell": {"a": 8.568, "c": 19.623}, "sites": [["Ca", "3a", 0, 0, 0], ["Ca", "9e", 0.5, 0, 0], ["I", "6c", 0, 0, 0.2376], ["Br", "18h", 0.1651, 0.8349, 0.5892]], "relaxed_in": "r²SCAN+rVV10", "starting_structure": "a calculated one from the Alexandria database"}}, "values": {"exfoliation_energy_meV_per_Å2": 9.5, "exfoliation_energy_meV_per_atom": 50, "layer_band_gap_eV": 4.89, "layer_gap_is_direct": true, "layer_valence_top_at": "Γ", "layer_conduction_bottom_at": "Γ", "layer_band_gap_hse06_eV": 5.64, "layer_band_gap_with_spin_orbit_eV": 4.63, "layer_ionisation_energy_eV": 7.49, "layer_electron_affinity_eV": 2.6, "layer_magnetic_order": "none", "layer_thickness_between_outermost_nuclei_Å": 3.8, "layer_strain_when_freed_percent": -0.2, "layer_spacing_in_the_crystal_Å": 6.54, "shortest_contact_between_layers_Å": 4.01}, "ground_state": {"method": "r²SCAN+rVV10", "program": "dft", "energy_above_hull_meV_per_atom": 6, "magnetic_order": "none"}, "notes_on_the_results": {"notes": ["Where the edges lie is less sure than the gap, since other valleys may come close.", "In HSE06, by the DFT code, at the same positions and without spin–orbit coupling, the layer's gap is 5.64 eV, direct or nearly so. The crystal's gap in HSE06 is 5.10 eV.", "In the DFT code's r²SCAN+rVV10, the layer's gap is 4.63 eV with spin–orbit coupling and 4.89 eV without."]}, "run_times": {"this_property": ["r²SCAN+rVV10 single point, 11 runs (12 atoms): from 14 s (45 k-points) to 34 s (9 k-points, cell with vacuum) on 4 vCPUs (Intel Xeon), summing to 3.8 min.", "r²SCAN+rVV10 single point (12 atoms, 45 k-points): 8 s on 16 vCPUs (Intel Xeon).", "r²SCAN+rVV10 relaxation in a fixed cell, 3 runs (12 atoms, 9 k-points, cell with vacuum, 4 steps): 24 to 29 s each on 4 vCPUs (Intel Xeon), summing to 79 s.", "r²SCAN+rVV10 single point with band energies, 4 runs (12 atoms, 9 k-points, cell with vacuum): from 16 s (bands at 18 k-points) to 31 s (bands at 43 k-points) on 16 vCPUs (Intel Xeon), summing to 93 s.", "HSE06 single point with band energies (12 atoms, 9 k-points, bands at 1 k-point, cell with vacuum): 24 s on 32 vCPUs (Intel Xeon).", "HSE06 single point (12 atoms, 16 k-points): 7 s on 16 vCPUs (AMD EPYC).", "r²SCAN+rVV10+SOC single point with band energies, 2 runs (12 atoms, 9 k-points, cell with vacuum): 29 s (bands at 10 k-points) and 33 s (with a search for the band edges over many further k-points) on 16 vCPUs (Intel Xeon).", "Together these used 79 vCPU-minutes."]}}